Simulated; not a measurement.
{"subject": "a clean grain boundary", "material": "MgO (rock salt)", "boundary": "Σ17 (223)[1-10] symmetric tilt boundary", "method": "Plane-wave PAW DFT in our DFT code, at 0 K, without vibrations or spin–orbit coupling. The cell is a periodic bicrystal of 118 atoms, with two equivalent boundaries about 16 Å apart. r²SCAN relaxed its atoms (to 0.01 eV/Å, from a shaken start in place of the program's test for saddles) and its third vector, with the other two held at r²SCAN's bulk lattice. The boundary's energy is the bicrystal's excess over the perfect crystal, on the same k-points in the plane. The work of separation is the energy to part one boundary into two faces in 2 times its repeat, so it has no plastic work and no larger reconstruction. The faces are as the cut leaves them, and may keep part of the boundary. They may also be rough, or rebuild within that repeat as they relax. r²SCAN relaxed the faces on a coarser mesh, and their energy is on one as fine as the bicrystal's. The values in HSE06 and PBEsol are single points on r²SCAN's structures, scaled evenly to each method's own bulk volume. The bicrystal's mesh has 12 k-points (8 in HSE06), a Gaussian smearing of 0.01 eV is extrapolated to none, and the smooth cutoff's middle is 540 eV in r²SCAN, 510 eV in HSE06 and 510 eV in PBEsol. The search for lower electronic states was on for these energies.", "search": "Potentials only proposed the structures. 318 trials, many with annealing, varied the grains' slide and the boundary's number of atoms, in repeats of up to 2 coincidence cells, at the crystal's own composition. Most ran on the learned potential NEP89, and the learned potential PET-MAD ranked the best. The first two searches, which were independent, ended on the same energy. r²SCAN relaxed 4 candidates, and this is the lowest that ended soundly, or the simplest within 0.003 J/m² plus 0.7% of it. The cut is the weaker in r²SCAN of the two weakest that the potential found in 755 trials, in the boundary's own repeat and a larger one. It tried flat and wavy cuts, and others from annealing which side each atom goes to, on a fitted count of broken bonds.", "lab_check": "Too few measurements could be compared to pass or fail our energies of oxides' boundaries. The mean error of r²SCAN was 0.83 J/m² for 2 loosely measured polycrystals, MgO and Al₂O₃ (45% of their size). Two or three ordered boundaries stood for each.", "our_tests": "These are of samples from all our crystals. Of 62 boundaries searched again, about three times as long and from other seeds, 4 fell by 3 to 5% in energy and no other by over 1%. In 30, grains 1.7 times as thick changed the energy by 1.3% on average (at most 6.5%), and the excess volume by 0.03 Å (10% of its mean). Relaxing 13 again, with no symmetry and the program's own tolerances and test for saddles, left 12 within 0.5%, while one grain of the other transformed. On six, VASP's r²SCAN was within 3% of our DFT code's in the work of separation, and in the energy within 4%, or 0.003 J/m² for a twin of 0.02.", "doubts": ["Its work of separation is an upper bound, as a larger repeat or a further search may find a weaker cut."], "geometry": {"relation": "The upper grain is the lower one turned by 180° about the boundary's normal.", "disorientation_deg": 61.9, "lower_grain's_directions": {"x": "[1-10]", "y": "[33-4]"}, "r²SCAN_lattice_constants_A": [4.204, 4.204, 4.204], "in_series": ["symmetric tilt about [1-10], at 86.6° (the tilt angle, which is 0° on (001))"]}, "boundary_energy_J_m2": {"r²SCAN": 2.396, "HSE06": 2.343, "PBEsol": 2.241}, "work_of_separation_J_m2": {"r²SCAN": 2.78, "HSE06": 2.53, "PBEsol": 2.62}, "agreement": "The methods agree on the sign of the boundary's energy, and span 6% of r²SCAN's value. The methods agree on the sign of the work of separation, and span 9% of r²SCAN's value.", "r²SCAN_plain_faces": {"about": "r²SCAN relaxed the perfect crystal's slab, 14 Å thick or more and in its smallest repeat, at the flat cut on this plane that the potential found weakest. Where the grains' planes differ, it's the mean of their two slabs. Those faces may be polar, and then lie far above the reconstructed ones that a real crystal would have. The work to those faces is the work of that cleaving less the boundary's energy.", "work_of_cleaving_the_perfect_crystal_J_m2": 7.0, "work_of_separation_to_those_faces_J_m2": 4.61}, "r²SCAN_form": {"about": "A bond joins unlike atoms within 2.63 Å, so any between like atoms go uncounted. An atom is disturbed if its nearest shells, of twelve or more atoms, lie, as a root mean square, over a tenth of the shortest bond from their places in either grain. A hole's radius is the distance from its middle to the nearest nucleus. Counts are for one boundary.", "excess_volume_A3_per_A2": 0.49, "repeat_in_coincidence_cells": 1, "repeat's_area_A2": 36.4, "the_boundary's_plane_is": "a glide plane", "disturbed_atoms_per_nm2": 54.9, "net_bonds_missing_per_nm2": 16.5, "bonds_cut_in_separation_per_nm2": 30.2, "shortest_distances_A": {"bicrystal": {"Mg–Mg": 2.6, "Mg–O": 1.96, "O–O": 2.61}, "bulk": {"Mg–Mg": 2.97, "Mg–O": 2.1, "O–O": 2.97}}, "roomiest_hole's_radius_A": {"bicrystal": 2.05, "bulk": 1.82}}, "r²SCAN_sites": {"about": "The 12 most disturbed of the boundary's unlike sites, and then the bulk's.", "columns": ["element", "height_over_the_boundary_A", "in_each_repeat", "bonds", "shortest_bond_A", "mean_bond_A", "voronoi_volume_A3", "bader_charge_e"], "rows": [["O", 0.66, 2, 5, 2.02, 2.04, 10.0, -1.73], ["Mg", 0.74, 2, 5, 2.01, 2.02, 9.9, 1.73], ["O", 0.77, 2, 5, 2.11, 2.14, 11.7, -1.73], ["Mg", 0.73, 2, 5, 2.11, 2.15, 11.6, 1.74], ["Mg", 1.72, 2, 5, 1.96, 2.02, 10.1, 1.72], ["O", 1.76, 2, 5, 1.97, 2.0, 9.8, -1.72], ["Mg", 1.92, 2, 6, 2.02, 2.13, 9.6, 1.74], ["O", 1.92, 2, 6, 2.01, 2.13, 9.6, -1.74], ["Mg", 2.46, 2, 6, 2.01, 2.12, 9.4, 1.74], ["O", 2.41, 2, 6, 2.04, 2.14, 9.8, -1.75], ["Mg", 3.12, 2, 6, 1.97, 2.1, 9.2, 1.74], ["O", 3.1, 2, 6, 1.96, 2.1, 9.2, -1.74], ["Mg", "bulk", null, 6, 2.1, 2.1, 9.3, 1.74], ["O", "bulk", null, 6, 2.1, 2.1, 9.3, -1.74]]}, "band_edges_eV": {"about": "The bicrystal's levels are of its sampled k-points alone, which can miss their extremes by tenths of an eV, and a level within about 0.05 eV of an edge can't be told from it. The grains' edges are the perfect crystal's, aligned by the potentials at the atoms in their middles, and where the grains differ, the edge nearer to midgap is taken, and their offset alone narrows the cell's gap. A level beyond its edge, or a gap wider than the crystal's, comes from that sampling or the thin grains, and means only that no level was found in the gap there.", "r²SCAN": {"gap": 4.2, "the_perfect_crystal's_gap": 5.69, "highest_filled_level_over_the_valence_edge": 0.41, "lowest_empty_level_over_the_conduction_edge": -1.04, "upper_grain's_edges_over_the_lower's": 0.04}, "HSE06": {"gap": 5.12, "the_perfect_crystal's_gap": 6.55, "highest_filled_level_over_the_valence_edge": 0.36, "lowest_empty_level_over_the_conduction_edge": -1.03, "upper_grain's_edges_over_the_lower's": 0.04}, "PBEsol": {"gap": 3.37, "the_perfect_crystal's_gap": 4.62, "highest_filled_level_over_the_valence_edge": 0.37, "lowest_empty_level_over_the_conduction_edge": -0.84, "upper_grain's_edges_over_the_lower's": 0.04}}, "r²SCAN_other_forms": [{"repeat_in_coincidence_cells": 1, "boundary_energy_J_m2": 2.628, "excess_volume_A3_per_A2": 0.66}, {"repeat_in_coincidence_cells": 1, "boundary_energy_J_m2": 2.63, "excess_volume_A3_per_A2": 0.5}], "r²SCAN_structure": {"about": "The relaxed bicrystal, in Cartesian Å. One boundary lies at z = 15.53, and the other at about 1.", "cell": [[2.973, 0.0, 0.0], [0.0, 12.256, 0.0], [-1.486, 0.353, 31.051]], "atoms": ["O 1.49 5.81 0.51", "Mg 1.49 2.36 0.54", "Mg 0.00 12.02 0.55", "O 0.00 8.41 0.62", "O 0.00 2.28 1.94", "Mg 0.00 5.89 2.01", "Mg 1.49 8.48 2.02", "O 1.49 11.93 2.05", "Mg 1.49 3.19 3.00", "O 0.00 9.38 3.04", "Mg 0.00 0.70 3.20", "O 1.49 6.86 3.20", "O 0.00 4.41 3.68", "Mg 1.49 10.53 3.74", "O 1.49 1.80 4.38", "Mg 0.00 7.96 4.40", "Mg 1.49 5.46 4.75", "O 0.00 11.59 4.80", "Mg 0.00 2.85 5.41", "O 1.49 8.99 5.44", "O 0.00 6.48 5.83", "Mg 1.49 0.36 5.84", "O 1.49 3.98 6.31", "Mg 0.00 10.10 6.35", "O 0.00 1.44 6.90", "Mg 1.49 7.58 6.91", "Mg 0.00 5.05 7.35", "O 1.49 11.18 7.37", "Mg 1.49 2.52 7.91", "O 0.00 8.64 7.94", "O 1.49 6.13 8.41", "Mg 0.00 12.26 8.41", "O 0.00 3.62 8.87", "Mg 1.49 9.74 8.90", "O 1.49 1.07 9.44", "Mg 0.00 7.20 9.46", "Mg 1.49 4.68 9.91", "O 0.00 10.81 9.91", "Mg 0.00 2.16 10.47", "O 1.49 8.28 10.50", "Mg 1.49 11.90 10.97", "O 0.00 5.77 10.98", "O 1.49 3.26 11.38", "Mg 0.00 9.41 11.41", "O 0.00 0.67 12.02", "Mg 1.49 6.80 12.06", "Mg 0.00 4.29 12.41", "O 1.49 10.46 12.43", "Mg 1.49 1.72 13.08", "O 0.00 7.85 13.13", "O 1.49 5.40 13.61", "Mg 0.00 11.56 13.61", "O 0.00 2.88 13.77", "Mg 1.49 9.07 13.81", "O 1.49 0.32 14.76", "Mg 1.49 3.78 14.79", "Mg 0.00 6.37 14.80", "O 0.00 9.98 14.87", "O 0.00 3.85 16.19", "Mg 0.00 0.24 16.26", "Mg 1.49 9.90 16.28", "O 1.49 6.45 16.30", "Mg 1.49 2.94 17.25", "O 0.00 9.00 17.29", "Mg 0.00 5.43 17.45", "O 1.49 11.52 17.45", "O 0.00 1.72 17.94", "Mg 1.49 7.85 17.99", "O 1.49 4.32 18.63", "Mg 0.00 10.42 18.65", "Mg 1.49 0.67 19.01", "O 0.00 6.79 19.05", "Mg 0.00 3.27 19.66", "O 1.49 9.38 19.68", "O 0.00 11.90 20.08", "Mg 1.49 5.77 20.10", "O 1.49 2.15 20.57", "Mg 0.00 8.29 20.60", "O 0.00 4.68 21.15", "Mg 1.49 10.80 21.15", "Mg 0.00 1.07 21.61", "O 1.49 7.20 21.63", "Mg 1.49 3.61 22.16", "O 0.00 9.74 22.18", "O 1.49 12.26 22.65", "Mg 0.00 6.13 22.66", "O 0.00 2.51 23.14", "Mg 1.49 8.65 23.16", "O 1.49 5.04 23.68", "Mg 0.00 11.17 23.69", "Mg 1.49 1.44 24.17", "O 0.00 7.57 24.18", "Mg 0.00 3.96 24.70", "O 1.49 10.10 24.72", "Mg 1.49 6.48 25.21", "O 0.00 0.35 25.21", "O 1.49 2.87 25.68", "Mg 0.00 9.00 25.70", "O 0.00 5.41 26.23", "Mg 1.49 11.54 26.25", "Mg 0.00 1.81 26.71", "O 1.49 7.93 26.71", "Mg 1.49 4.32 27.26", "O 0.00 10.46 27.29", "Mg 0.00 6.84 27.77", "O 1.49 0.71 27.78", "O 0.00 3.22 28.18", "Mg 1.49 9.34 28.21", "O 1.49 5.82 28.82", "Mg 0.00 11.94 28.86", "Mg 1.49 2.19 29.21", "O 0.00 8.28 29.23", "Mg 0.00 4.76 29.87", "O 1.49 10.89 29.93", "O 0.00 1.08 30.41", "Mg 1.49 7.18 30.42", "O 1.49 3.61 30.57", "Mg 0.00 9.67 30.61"]}, "run_times": ["search for the boundary's low forms, on the learned potential NEP89 (in LAMMPS) and the learned potential PET-MAD, 2 runs: 590 to 641 s each on 16 vCPUs (AMD EPYC).", "r²SCAN relaxation of the bulk, in our DFT code (2 atoms): 5 s on 16 vCPUs (AMD EPYC).", "r²SCAN relaxation of one form of the boundary, with single points of it and of the perfect crystal, in our DFT code, 3 runs (118 atoms): 95 to 135 s each on 16 vCPUs (AMD EPYC, Intel Xeon).", "r²SCAN relaxation of one form of the boundary, with single points of it and of the perfect crystal, in our DFT code (236 atoms): 89 s on 32 vCPUs (AMD EPYC).", "r²SCAN single points of the bicrystal and the perfect crystal, in our DFT code (118 atoms): 183 s on 16 vCPUs (AMD EPYC).", "search for the weakest cut, on the learned potential PET-MAD, 2 runs (118 to 236 atoms): 77 to 213 s each on 16 vCPUs (AMD EPYC, Intel Xeon).", "r²SCAN relaxation and single point of the cleaved cell, in our DFT code, 2 runs (118 atoms): 558 to 2,205 s each on 16 vCPUs (AMD EPYC, Intel Xeon).", "r²SCAN relaxation and single point of the cleaved cell, in our DFT code, 6 runs (56 to 472 atoms): 11 to 49 s each on one H100.", "search for the weakest cut, by annealing on broken bonds and then on the learned potential PET-MAD, 2 runs (118 to 236 atoms): 414 to 538 s each on 16 vCPUs (Intel Xeon).", "HSE06 relaxation of the bulk, in our DFT code (2 atoms): 25 s on 16 vCPUs (AMD EPYC).", "HSE06 single points of the bicrystal and the perfect crystal, in our DFT code (118 atoms): 53 s on one H100.", "HSE06 single point of the cleaved cell, in our DFT code (236 atoms): 89 s on one H100.", "PBEsol relaxation of the bulk, in our DFT code (2 atoms): 5 s on 16 vCPUs (AMD EPYC).", "PBEsol single points of the bicrystal and the perfect crystal, in our DFT code (118 atoms): 13 s on one H100.", "PBEsol single point of the cleaved cell, in our DFT code (236 atoms): 13 s on one H100.", "r²SCAN single points of the bicrystal and the perfect crystal, in our DFT code, 2 runs (118 atoms): 13 s each on one H100.", "search for the perfect crystal's weakest flat cut, on the learned potential PET-MAD (56 atoms): 80 s on 8 vCPUs (AMD EPYC).", "search for the weakest cut, on the learned potential PET-MAD (472 atoms): 490 s on 32 vCPUs (AMD EPYC)."]}